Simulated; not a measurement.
{"formula": "Ba3ZnIn4", "space_group": "Pmmn", "property": "Bader charges", "method": {"name": "r²SCAN, with Bader's analysis of the density", "program": "our DFT code", "known_error": "In our tests on over 100 crystals, our DFT code's and VASP's mean charges of an element differed by 0.01 e in the median, and by about 0.3 e at most, in perchlorates, where our DFT code's match a calculation with all the electrons."}, "notes": ["Sites are numbered by element in the order of the structure's list, and are given only where an element's atoms differ by 0.05 e or more.", "A Bader charge is not an oxidation state: in a salt it's usually smaller, and in an alloy it also counts how the atoms share the space.", "Our own script averages the atoms' charges, and gives any maximum of the density on a bond between two like atoms of a non-metal or metalloid to those atoms.", "Electrons between the atoms, as in an electride, count as an atom's unless the density has a maximum there."], "values": {"mean_charges_e": {"Ba": 1.18, "Zn": -0.49, "In": -0.77}, "charges_of_unlike_sites_e": {"In1": -0.89, "In2": -0.65}, "mean_basin_volumes_Å3": {"Ba": 32.6, "Zn": 23.6, "In": 39.3}}, "structure": {"origin_choice": 2, "cell": {"a": 6.46, "b": 13.107, "c": 6.585}, "sites": [["Ba", "2a", 0.25, 0.25, 0.0285], ["Ba", "4e", 0.25, 0.5071, 0.6892], ["Zn", "2b", 0.25, 0.75, 0.8276], ["In", "4e", 0.25, 0.6291, 0.1831], ["In", "4f", 0.0077, 0.25, 0.517]], "relaxed_in": "r²SCAN", "starting_structure": "a calculated one from the Alexandria database"}, "ground_state": {"method": "r²SCAN", "program": "our DFT code", "energy_above_hull_meV_per_atom": 37, "magnetic_order": "none"}, "run_times": {"this_property": ["Our DFT code, r²SCAN single point with Bader charges (16 atoms, 180 k-points): 27 s on 16 vCPUs (AMD EPYC)."]}}